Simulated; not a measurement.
{"formula": "CaB4O6F2", "space_group": "P-1", "property": "spin–orbit splittings at the band edges", "method": {"name": "r²SCAN with spin–orbit coupling", "program": "dft", "known_error": "In our tests on 11 semiconductors with no atom heavier than tellurium, r²SCAN's split-off energies were typically 5% under the measured ones (in Carrier and Wei, arXiv:cond-mat/0403409), while its gaps are usually too narrow, and its spin splittings have had only one test against measurement (Sakano et al., arXiv:1205.3005)."}, "notes": ["The bands, and so the gap, were made self-consistent with spin–orbit coupling, with no atom moved.", "The crystal has an inversion, which with time reversal keeps every level twofold, so no band's spins are split.", "Coordinates of k are in the reciprocal axes of the conventional cell.", "The remaining notes are on the crystal's structure and ground state.", "The gap in r²SCAN is typically 20 to 30% too narrow, by our tests."], "values": {"r²SCAN_gap_without_the_coupling_eV": 6.5, "r²SCAN_gap_with_the_coupling_eV": 6.5, "valence_top_at": "near k = (0.21, 0.25, 0.25)", "conduction_bottom_at": "Γ", "valence_spin_splitting_meV": 0, "valence_spin_splitting_coefficient_α_eV_Å": 0, "conduction_spin_splitting_meV": 0, "conduction_spin_splitting_coefficient_α_eV_Å": 0}, "structure": {"cell": {"a": 6.465, "b": 6.485, "c": 8.766, "alpha": 98.56, "beta": 98.55, "gamma": 119.53}, "sites": [["Ca", "2i", 0.1298, 0.3847, 0.2566], ["B", "2i", 0.0101, 0.2506, 0.8174], ["B", "2i", 0.2738, 0.1205, 0.7223], ["B", "2i", 0.3367, 0.5108, 0.693], ["B", "2i", 0.4488, 0.0407, 0.2638], ["O", "2i", 0.0532, 0.0578, 0.7538], ["O", "2i", 0.1633, 0.4803, 0.7841], ["O", "2i", 0.2439, 0.8158, 0.2371], ["O", "2i", 0.3231, 0.9363, 0.7118], ["O", "2i", 0.4278, 0.3442, 0.7022], ["O", "2i", 0.4425, 0.2471, 0.266], ["F", "2i", 0.0607, 0.2832, 0.9904], ["F", "2i", 0.2138, 0.4548, 0.5237]], "relaxed_in": "r²SCAN", "starting_structure": "a calculated one from the Open Quantum Materials Database"}, "ground_state": {"method": "r²SCAN", "program": "dft", "energy_above_hull_meV_per_atom": 1, "magnetic_order": "none"}, "notes_on_the_results": {"notes": ["Without the coupling, neither edge is a threefold level that lies clear of the other bands, so no split-off energy is given."]}, "run_times": {"this_property": ["r²SCAN+SOC single point with band energies (26 atoms, 48 k-points, with a search for the band edges over many further k-points): 24 s on 16 vCPUs (AMD EPYC)."]}}